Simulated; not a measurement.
{"fragment": "CH3C", "formula": "C2H3", "face": "η₂-CuAl(001)", "about": "Part of a network of reactions for the thermal atomic layer deposition of CuAl on itself. The slab was cut from the crystal at rev-vdW-DF2's lattice (a = 12.064, b = 4.085, c = 6.914 Å), and is 11.3 Å thick, with its lowest 70% of atoms held and Al and Cu outermost. That cell is monoclinic, with β = 124.9°. In rev-vdW-DF2 it had the lowest surface energy of 43 endings of 6 low-index faces that aren't polar, each in its smallest cell, at chemical potentials midway between those of the film's equilibria with its two neighbouring solids. In rev-vdW-DF2's tests of this slab with Cl, CO and an adatom, a finer k-mesh than the energies' moved an energy of adsorption by up to 0.02 eV (1.6%), a wider cell (where the site was the same) by 0.01 eV (1.1%), and more held layers by 0.05 eV (3.6%), where the percentages are of those energies' mean size. The film is taken to be this form of the crystal, though it may grow in another, or be amorphous.", "method": "Plane-wave PAW DFT. rev-vdW-DF2 made the structures and vibrations, from starts that learned potentials proposed, and r²SCAN+rVV10, optB88-vdW and RPBE are single points on those structures. optB88-vdW is close kin to rev-vdW-DF2, so their agreement shows little, and RPBE has no dispersion, so it binds large fragments too weakly. A star marks what is adsorbed. Each fragment is alone in its cell on a clean face, where a film that grows is crowded and rough. Energies are electronic, with no zero-point energy unless they say so. The slab is Al60Cu55, with its lowest 80 atoms held, in a cell of 1.23 nm² by 27.5 Å, with a dipole correction. Its k-mesh is 2×2 shifted for structures and 3×3 shifted for energies, which are extrapolated from a Gaussian smearing of 0.2 eV. Each energy had a search for lower electronic states. rev-vdW-DF2's also tested for a magnet, and the other methods have spin only where it found one. Free molecules and solids were relaxed in rev-vdW-DF2 too, in cells and meshes of their own, and each method has one cutoff for them and the slab. Atoms count as bonded within 1.22 times the sum of their covalent radii plus 0.1 Å, and hollows of different stacking aren't told apart. Wavenumbers are with the slab held still, so by the reduced mass the stretch of a bond to one of its atoms is too low, by up to about half where that atom is much the lighter.", "search": "The learned potential PET-MAD relaxed 40 starts, which were made by docking it at random sites. It then tried 16 changes to the lowest. Another learned potential relaxed 96 more starts. DFT relaxed 2 of the proposed structures.", "known_errors": ["Against 9 binding energies of H, O and small molecules on Ru, Rh and Ir, derived from measurements, the mean absolute error was 0.33 eV (29% of the mean size) in rev-vdW-DF2, 0.49 (43%) in r²SCAN+rVV10, 0.33 (29%) in optB88-vdW and 0.29 (25%) in RPBE. In rev-vdW-DF2, all of them were too strong. RPBE's error is mostly that of NH₃ and two alkanes, which it binds too weakly or not at all. In rev-vdW-DF2, 7 differences between them of over 0.2 eV (0.61 on average) were 25% off, and 100% had the right sign. So rev-vdW-DF2 missed our pass mark (0.2 eV and 25%, with differences under 50% off and 85% right in sign). Trends between faces are barely tested. No measured case had a halogen, a precursor or a large ligand, or was on Mo or a compound.", "A random 75 early fragments were searched again, about three times as hard and from another seed. In rev-vdW-DF2 that found a state over 0.1 eV lower (3% of a mean formation energy) in 6 of them, by at most 0.8 eV. The larger ones among them had had about 50 to 65 starts on PET-MAD, where later ones have 112."], "formation_energy_eV": {"reaction": "2 CH4(g) → CH3C* + 2.5 H2(g)", "rev-vdW-DF2": 2.16, "r²SCAN+rVV10": 2.36, "optB88-vdW": 2.08, "RPBE": 2.7, "range": "0.62 eV, 27% of their mean size (0.28 eV without RPBE)", "signs": "agree"}, "in_rev-vdW-DF2": {"bonded": "C to 2 Al and 2 Cu", "bonds_to_the_slab_Å": {"C1–Al(s)": [1.95, 1.96], "C1–Cu(s)": [2.2, 2.2]}, "own_bonds_Å": {"C1–C2": 1.53, "C2–H3": 1.1, "C2–H4": 1.1, "C2–H5": 1.1}, "bader_charge_e": -1.6, "bader_charges_e": {"C1": -1.61, "C2": 0.05, "H3": -0.01, "H4": -0.02, "H5": -0.01}, "work_function_eV": {"clean": 4.09, "with_it": 4.02}, "d_band_centre_of_the_bonded_atoms_when_clean_eV": -3.45, "largest_move_of_a_slab_atom_Å": 0.29, "wavenumbers_cm-1": "50 124 142 321 339 545 987 1003 1024 1352 1432 1432 2906 2952 2959", "poses_and_their_eV_above_it_on_the_structures_mesh": [["C to 2 Al and 2 Cu", 0.0], ["C to 3 Al and 1 Cu", 0.4]], "structure_Å": "C1 0.00 0.00 1.06; C2 -0.03 -0.06 2.60; H3 -0.51 0.84 3.02; H4 -0.59 -0.93 2.98; H5 0.98 -0.11 3.02; Al(s) -0.82 -1.39 -0.06; Cu(s) -1.67 0.99 0.03; Cu(s) 1.68 -0.99 0.03; Al(s) 0.85 1.44 0.05"}, "run_times": ["a search for a fragment's poses with the learned potential PET-MAD (120 atoms): 302 s on 16 vCPUs (AMD EPYC).", "relaxations with a learned potential, and not DFT (120 atoms): 19 s on one shared H100.", "rev-vdW-DF2 relaxation of a slab, 3 runs (115 to 120 atoms): 86 to 109 s each on 16 vCPUs (AMD EPYC, Intel Xeon).", "rev-vdW-DF2 single point on a slab, with a search for lower electronic states, 3 runs (115 to 120 atoms): 61 to 768 s each on 16 vCPUs (Intel Xeon).", "r²SCAN+rVV10 single point on a slab, with a search for lower electronic states, 2 runs (115 to 120 atoms): 171 to 507 s each on 16 vCPUs (AMD EPYC, Intel Xeon).", "optB88-vdW single point on a slab, with a search for lower electronic states, 2 runs (115 to 120 atoms): 68 to 266 s each on 16 vCPUs (AMD EPYC, Intel Xeon).", "RPBE single point on a slab, with a search for lower electronic states, 2 runs (115 to 120 atoms): 43 to 107 s each on 16 vCPUs (AMD EPYC, Intel Xeon).", "rev-vdW-DF2 force constants of an adsorbate by finite differences in the DFT code (120 atoms): 1,531 s on 16 vCPUs (Intel Xeon)."]}